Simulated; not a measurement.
{"formula": "Ba3ThS7", "space_group": "Imm2", "property": "Bader charges", "method": {"name": "r²SCAN+rVV10, with Bader's analysis of the density", "program": "our DFT code", "known_error": "In our tests on over 100 crystals, our DFT code's and VASP's mean charges of an element differed by 0.01 e in the median, and by about 0.3 e at most, in perchlorates, where our DFT code's match a calculation with all the electrons."}, "notes": ["Sites are numbered by element in the order of the structure's list, and are given only where an element's atoms differ by 0.05 e or more.", "A Bader charge is not an oxidation state: in a salt it's usually smaller, and in an alloy it also counts how the atoms share the space.", "Our own script averages the atoms' charges, and gives any maximum of the density on a bond between two like atoms of a non-metal or metalloid to those atoms.", "The values leave out spin–orbit coupling.", "The remaining notes are on the crystal's structure and ground state.", "The gap in r²SCAN+rVV10 is typically 20 to 30% too narrow, by our tests."], "structure": {"cell": {"a": 5.598, "b": 12.074, "c": 9.168}, "sites": [["Ba", "2a", 0, 0, 0], ["Ba", "4d", 0, 0.2598, 0.2963], ["Th", "2b", 0, 0.5, 0.9119], ["S", "2a", 0, 0, 0.3519], ["S", "4c", 0.3128, 0, 0.7057], ["S", "4d", 0, 0.2688, 0.9522], ["S", "4d", 0, 0.4131, 0.6132]], "relaxed_in": "r²SCAN+rVV10", "starting_structure": "a calculated one, made by putting other elements into a structure from the Materials Project or the Crystallography Open Database and relaxing it with the learned potential PET-OMat"}, "values": {"mean_charges_e": {"Ba": 1.48, "Th": 2.35, "S": -0.97}, "charges_of_unlike_sites_e": {"S1": -1.31, "S2": -0.69, "S3": -1.35, "S4": -0.7}, "mean_basin_volumes_Å3": {"Ba": 26.4, "Th": 20.0, "S": 29.8}}, "ground_state": {"method": "r²SCAN+rVV10", "program": "our DFT code", "energy_above_hull_meV_per_atom": 0, "magnetic_order": "none"}, "run_times": {"this_property": ["Our DFT code, r²SCAN+rVV10 single point with Bader charges (11 atoms, 135 k-points): 56 s on 4 vCPUs (Intel Xeon)."]}}